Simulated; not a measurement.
{"material": "amorphous Ti₂Y₂O₇ on Ge", "family": "amorphous insulators on silicon, germanium and other cubic channels", "design": {"channel": "Ge", "host": "Ti", "guest": "Y", "share": 0.5, "nitrogen": 0}, "what": "one periodic stack of amorphous Ti₂Y₂O₇ and Ge(001), with two interfaces", "formula": "Ti22Y22Ge88O93", "method": "A stack is periodic, with two abrupt interfaces on Ge(001), and has no native oxide, interlayer, hydrogen or fixed charge. The insulator has just enough extra anions to take the electrons of the faces' cut bonds. The insulator was melted and quenched between the faces by the learned potential PET-MAD, with every mass set to 25 u, under restraints that keep the channel whole, its back bonds free of anions, the anions apart and the film unpolarised. Then r²SCAN relaxed it for up to about eight steps at one k-point, with the channel's inner planes held, and lined up the two sides by the potentials at their atoms. The insulator's edges are medians over 6 cells of the glass alone, which PET-MAD quenched and r²SCAN relaxed. They are from PBE0 with 1/ε∞ of exact exchange, in one snapshot of PET-MAD's zero-point and 300 K vibrations. The channel's edges are HSE06's at r²SCAN's lattice, with the valence edge raised as spin–orbit coupling raises r²SCAN's. The code is our DFT code, but for the channel's lattice and spin–orbit shift and the glass's ε∞, which are VASP's.", "check_against_measurements": {"summary": "This method failed its check, against internal photoemission from one group on 12 channels and photoemission from seven groups on silicon. Between channels, a change in the insulator's conduction edge over the channel's valence edge was 0.68 eV off (root mean square), where 0.5 was allowed and predicting no change gives 0.70. A change of insulator was 0.69 eV off for electrons, against 0.64, and 0.87 for holes, against 0.92. Without silica, both were about twice as far off as predicting no change. Against internal photoemission, the conduction edges of insulators other than silica lay 0.5 eV too low on silicon, on average, and 0.5 eV too high on germanium. Barriers for holes were 0.7 eV too high on average, and Al₂O₃'s and HfO₂'s on silicon 0.9 to 2.3 eV too high. Nine of the alloy channels weren't compared, SiGe among them. The channel's gap, which the barrier for electrons subtracts, is unchecked, as are the density, the permittivity and the bonds.", "properties": {}}, "caveats": ["The potential feels no long-range field, and it sets where the ions near the interface end up, and so the interface's dipole. Melting eight pairs again in r²SCAN moved their mean barriers by up to 0.7 eV, and the standard errors leave that out.", "A stack has a gap if r²SCAN gives it over 0.3 eV at its one k-point. The others are averaged in, and the mean is unsound if they are the majority.", "By our own rule, a cell is partly crystallised if its cations' strongest Bragg peak is over half a perfect crystal's. Glassy ones have 0.15 to 0.4 of it, and some lie between.", "The hybrid's gaps of these glasses can miss those of real films by about 2 eV either way. Silica's is 9.9 eV against a measured 8.9 (Afanas'ev and Stesmans, 2000)."], "this_stack": {"electron_barrier_ev": 1.903, "hole_barrier_ev": 2.701, "r2scan_gap_at_one_k_point_ev": 0.741}, "mean_of_all_stacks": {"electron_barrier_ev": 1.847, "hole_barrier_ev": 2.757, "percent_with_a_gap": 100.0}, "partly_crystallised": false, "strongest_bragg_peak_of_the_cations": 0.233, "mean_atom_of_the_channel_faces": {"bonds_to_insulator_anions": 2.062, "bonds_to_insulator_cations": 0.0, "bonds_along_the_face": 0.0, "share_with_under_four_bonds": 0.0}, "largest_force_left_ev_angstrom": 0.199, "quench_ps": 13.8, "structure_from_learned_potential": {"lattice_angstrom": [[11.361, 0.0, 0.0], [0.0, 11.361, 0.0], [0.0, 0.0, 31.094]], "sites_fractional": [["Ge", 0.9789, 0.9869, 0.4649], ["Ge", 0.2835, 0.2527, 0.4571], ["Ge", 0.01, 0.5089, 0.4609], ["Ge", 0.1883, 0.7588, 0.486], ["Ge", 0.5238, 0.0249, 0.4584], ["Ge", 0.724, 0.2354, 0.4507], ["Ge", 0.4773, 0.4738, 0.461], ["Ge", 0.7867, 0.764, 0.4512], ["Ge", 0.1319, 0.3695, 0.4167], ["Ge", 0.3859, 0.1221, 0.4082], ["Ge", 0.1287, 0.8799, 0.4197], ["Ge", 0.3552, 0.6346, 0.4219], ["Ge", 0.6167, 0.3798, 0.4085], ["Ge", 0.8723, 0.116, 0.4133], ["Ge", 0.6293, 0.8752, 0.4137], ["Ge", 0.8866, 0.6187, 0.4072], ["Ge", 0.0001, 0.2486, 0.3694], ["Ge", 0.2514, 0.997, 0.3681], ["Ge", 0.0101, 0.7547, 0.3669], ["Ge", 0.2538, 0.5019, 0.3688], ["Ge", 0.5014, 0.2518, 0.3629], ["Ge", 0.7486, 0.9983, 0.3655], ["Ge", 0.495, 0.7425, 0.3705], ["Ge", 0.7499, 0.4998, 0.365], ["Ge", 0.125, 0.125, 0.3197], ["Ge", 0.375, 0.375, 0.3197], ["Ge", 0.125, 0.625, 0.3197], ["Ge", 0.375, 0.875, 0.3197], ["Ge", 0.625, 0.125, 0.3197], ["Ge", 0.875, 0.375, 0.3197], ["Ge", 0.625, 0.625, 0.3197], ["Ge", 0.875, 0.875, 0.3197], ["Ge", 0.0, 0.0, 0.274], ["Ge", 0.25, 0.25, 0.274], ["Ge", 0.0, 0.5, 0.274], ["Ge", 0.25, 0.75, 0.274], ["Ge", 0.5, 0.0, 0.274], ["Ge", 0.75, 0.25, 0.274], ["Ge", 0.5, 0.5, 0.274], ["Ge", 0.75, 0.75, 0.274], ["Ge", 0.125, 0.375, 0.2284], ["Ge", 0.375, 0.125, 0.2284], ["Ge", 0.125, 0.875, 0.2284], ["Ge", 0.375, 0.625, 0.2284], ["Ge", 0.625, 0.375, 0.2284], ["Ge", 0.875, 0.125, 0.2284], ["Ge", 0.625, 0.875, 0.2284], ["Ge", 0.875, 0.625, 0.2284], ["Ge", 0.0, 0.25, 0.1827], ["Ge", 0.25, 0.0, 0.1827], ["Ge", 0.0, 0.75, 0.1827], ["Ge", 0.25, 0.5, 0.1827], ["Ge", 0.5, 0.25, 0.1827], ["Ge", 0.75, 0.0, 0.1827], ["Ge", 0.5, 0.75, 0.1827], ["Ge", 0.75, 0.5, 0.1827], ["Ge", 0.125, 0.125, 0.137], ["Ge", 0.375, 0.375, 0.137], ["Ge", 0.125, 0.625, 0.137], ["Ge", 0.375, 0.875, 0.137], ["Ge", 0.625, 0.125, 0.137], ["Ge", 0.875, 0.375, 0.137], ["Ge", 0.625, 0.625, 0.137], ["Ge", 0.875, 0.875, 0.137], ["Ge", 0.0022, 0.996, 0.0898], ["Ge", 0.2573, 0.2482, 0.0957], ["Ge", 0.9947, 0.5054, 0.0909], ["Ge", 0.2523, 0.7527, 0.0886], ["Ge", 0.5024, 0.9976, 0.0927], ["Ge", 0.7516, 0.2528, 0.09], ["Ge", 0.4937, 0.5047, 0.0895], ["Ge", 0.7533, 0.7493, 0.0911], ["Ge", 0.1389, 0.3817, 0.056], ["Ge", 0.3835, 0.1312, 0.0507], ["Ge", 0.1316, 0.8798, 0.0405], ["Ge", 0.3764, 0.6336, 0.0401], ["Ge", 0.6258, 0.3841, 0.0451], ["Ge", 0.8817, 0.1267, 0.0458], ["Ge", 0.631, 0.8778, 0.0483], ["Ge", 0.8774, 0.6354, 0.0413], ["Ge", 0.0357, 0.2451, 0.0122], ["Ge", 0.2463, 0.037, 0.0017], ["Ge", 0.0285, 0.7351, 0.9932], ["Ge", 0.2282, 0.5105, 0.0026], ["Ge", 0.5237, 0.2329, 0.0027], ["Ge", 0.7471, 0.0085, 0.0022], ["Ge", 0.5182, 0.7588, 0.9974], ["Ge", 0.7158, 0.5396, 0.0003], ["O", 0.8984, 0.8239, 0.6719], ["Y", 0.0082, 0.1124, 0.5795], ["O", 0.7072, 0.4171, 0.8632], ["O", 0.8584, 0.1008, 0.6336], ["O", 0.9903, 0.3891, 0.699], ["O", 0.3823, 0.7539, 0.7213], ["O", 0.9979, 0.437, 0.8703], ["Ti", 0.0421, 0.8446, 0.7952], ["O", 0.6338, 0.7095, 0.7441], ["Ti", 0.8836, 0.7014, 0.6344], ["O", 0.7417, 0.2084, 0.5651], ["O", 0.9935, 0.8266, 0.8515], ["O", 0.4562, 0.9699, 0.5051], ["O", 0.3951, 0.3455, 0.4807], ["O", 0.1473, 0.1581, 0.984], ["Y", 0.8942, 0.3888, 0.9221], ["O", 0.0217, 0.78, 0.9384], ["O", 0.6105, 0.1485, 0.4801], ["O", 0.5153, 0.4899, 0.9138], ["O", 0.3381, 0.5391, 0.7399], ["Y", 0.0463, 0.2719, 0.8383], ["O", 0.5093, 0.582, 0.7902], ["O", 0.6564, 0.1728, 0.8977], ["Ti", 0.4705, 0.2017, 0.6424], ["O", 0.2653, 0.5919, 0.6585], ["O", 0.3515, 0.0815, 0.6574], ["Y", 0.4322, 0.772, 0.8834], ["O", 0.1718, 0.3558, 0.7845], ["O", 0.7948, 0.9442, 0.9548], ["O", 0.8998, 0.8506, 0.479], ["O", 0.7145, 0.8209, 0.8096], ["O", 0.9061, 0.1572, 0.7168], ["O", 0.4864, 0.2692, 0.6955], ["O", 0.414, 0.1275, 0.8789], ["O", 0.9388, 0.4941, 0.5129], ["Ti", 0.1856, 0.1877, 0.7518], ["O", 0.3206, 0.1214, 0.7734], ["Y", 0.9496, 0.6947, 0.5364], ["Ti", 0.7946, 0.1524, 0.8704], ["O", 0.9703, 0.7099, 0.7771], ["Ti", 0.6737, 0.5511, 0.8958], ["O", 0.1008, 0.6247, 0.4836], ["O", 0.2897, 0.9482, 0.5627], ["O", 0.7413, 0.9599, 0.7226], ["Y", 0.5766, 0.2908, 0.5416], ["Ti", 0.8527, 0.3708, 0.5437], ["O", 0.8299, 0.0088, 0.8504], ["O", 0.6211, 0.1061, 0.9889], ["Y", 0.1712, 0.8109, 0.6076], ["O", 0.3337, 0.295, 0.6325], ["Y", 0.5216, 0.3033, 0.8769], ["O", 0.2735, 0.4302, 0.9573], ["Ti", 0.6127, 0.9408, 0.8273], ["O", 0.6093, 0.0899, 0.6481], ["Y", 0.2715, 0.2224, 0.9237], ["O", 0.4489, 0.1655, 0.5701], ["Ti", 0.0661, 0.4397, 0.7459], ["O", 0.3255, 0.3762, 0.8782], ["O", 0.1709, 0.158, 0.8708], ["O", 0.2551, 0.8611, 0.8792], ["Y", 0.9526, 0.6037, 0.838], ["O", 0.6258, 0.6543, 0.9778], ["O", 0.3339, 0.7426, 0.5086], ["O", 0.7382, 0.4754, 0.9493], ["O", 0.0621, 0.1446, 0.7848], ["O", 0.552, 0.4816, 0.5114], ["O", 0.2882, 0.6684, 0.9282], ["Ti", 0.3092, 0.1077, 0.5525], ["O", 0.6437, 0.086, 0.8016], ["Y", 0.6535, 0.6169, 0.5468], ["Ti", 0.2361, 0.67, 0.7051], ["O", 0.5301, 0.5261, 0.6921], ["O", 0.5825, 0.8298, 0.6619], ["O", 0.2004, 0.1568, 0.59], ["Y", 0.2825, 0.0228, 0.8384], ["O", 0.6229, 0.9178, 0.885], ["O", 0.0224, 0.6788, 0.6048], ["Ti", 0.4892, 0.6322, 0.7329], ["O", 0.4656, 0.2462, 0.9507], ["O", 0.3677, 0.7775, 0.6031], ["Y", 0.8332, 0.8491, 0.8945], ["O", 0.8419, 0.2414, 0.8212], ["Ti", 0.517, 0.7487, 0.617], ["O", 0.7648, 0.5675, 0.8024], ["Ti", 0.2237, 0.1838, 0.6536], ["O", 0.8097, 0.6049, 0.6725], ["Y", 0.3087, 0.9419, 0.7239], ["O", 0.113, 0.7995, 0.5342], ["O", 0.7666, 0.3226, 0.4947], ["O", 0.368, 0.5972, 0.8576], ["Y", 0.5208, 0.1992, 0.7613], ["O", 0.1811, 0.8167, 0.6857], ["O", 0.3261, 0.0394, 0.9538], ["Ti", 0.3539, 0.5149, 0.9078], ["O", 0.4993, 0.0087, 0.727], ["Ti", 0.4061, 0.8499, 0.5422], ["O", 0.4587, 0.899, 0.8252], ["O", 0.4838, 0.8389, 0.9511], ["O", 0.8154, 0.6412, 0.8915], ["Ti", 0.6115, 0.9675, 0.6901], ["O", 0.9494, 0.9276, 0.7572], ["O", 0.8004, 0.7129, 0.5848], ["O", 0.167, 0.0742, 0.7075], ["Ti", 0.7282, 0.1863, 0.6214], ["O", 0.7843, 0.3129, 0.6547], ["O", 0.564, 0.5995, 0.6107], ["Y", 0.9933, 0.9928, 0.681], ["O", 0.1308, 0.6392, 0.8605], ["O", 0.9417, 0.4363, 0.7853], ["O", 0.2192, 0.2954, 0.7047], ["Ti", 0.7806, 0.3926, 0.8006], ["Ti", 0.1603, 0.743, 0.8997], ["O", 0.9628, 0.3019, 0.572], ["O", 0.7478, 0.4594, 0.5751], ["O", 0.6934, 0.3306, 0.7627], ["Ti", 0.929, 0.2591, 0.6747], ["Y", 0.8223, 0.7701, 0.7334], ["O", 0.2512, 0.1617, 0.5011], ["O", 0.9853, 0.3516, 0.9776], ["O", 0.9144, 0.2099, 0.9006], ["O", 0.4712, 0.3252, 0.8092], ["O", 0.7654, 0.6785, 0.4972], ["Y", 0.6777, 0.4752, 0.6482], ["O", 0.0624, 0.9577, 0.6181], ["O", 0.9979, 0.0539, 0.5135], ["O", 0.1165, 0.5826, 0.7345], ["O", 0.0563, 0.1908, 0.6487], ["Y", 0.5211, 0.0396, 0.9283], ["Y", 0.3573, 0.4291, 0.6818], ["O", 0.5567, 0.7936, 0.561], ["O", 0.1946, 0.8942, 0.785], ["O", 0.1075, 0.6009, 0.987], ["Y", 0.3442, 0.4664, 0.807], ["Ti", 0.6433, 0.6664, 0.8044], ["O", 0.5977, 0.6684, 0.8644], ["Y", 0.8387, 0.0776, 0.7747], ["O", 0.5808, 0.3073, 0.6153]]}, "structure_after_r2scan": {"lattice_angstrom": [[11.361, 0.0, 0.0], [0.0, 11.361, 0.0], [0.0, 0.0, 31.094]], "sites_fractional": [["Ge", 0.9632, 0.9916, 0.4625], ["Ge", 0.2718, 0.2593, 0.4533], ["Ge", 0.0034, 0.5202, 0.4577], ["Ge", 0.1669, 0.7715, 0.4864], ["Ge", 0.5122, 0.0273, 0.4544], ["Ge", 0.7102, 0.2399, 0.4494], ["Ge", 0.4631, 0.4809, 0.4571], ["Ge", 0.7734, 0.7665, 0.4486], ["Ge", 0.1242, 0.3775, 0.4148], ["Ge", 0.3748, 0.1258, 0.4063], ["Ge", 0.1164, 0.8867, 0.4196], ["Ge", 0.3454, 0.6428, 0.4189], ["Ge", 0.6086, 0.3857, 0.4076], ["Ge", 0.8619, 0.1231, 0.4124], ["Ge", 0.6202, 0.8784, 0.4116], ["Ge", 0.8773, 0.6245, 0.4055], ["Ge", 0.9976, 0.2493, 0.3682], ["Ge", 0.2465, 0.9949, 0.3667], ["Ge", 0.008, 0.7554, 0.3661], ["Ge", 0.2529, 0.5035, 0.367], ["Ge", 0.4992, 0.2508, 0.3622], ["Ge", 0.7461, 0.998, 0.3644], ["Ge", 0.4918, 0.7405, 0.3682], ["Ge", 0.7473, 0.4982, 0.3637], ["Ge", 0.125, 0.125, 0.3197], ["Ge", 0.375, 0.375, 0.3197], ["Ge", 0.125, 0.625, 0.3197], ["Ge", 0.375, 0.875, 0.3197], ["Ge", 0.625, 0.125, 0.3197], ["Ge", 0.875, 0.375, 0.3197], ["Ge", 0.625, 0.625, 0.3197], ["Ge", 0.875, 0.875, 0.3197], ["Ge", 0.0, 0.0, 0.274], ["Ge", 0.25, 0.25, 0.274], ["Ge", 0.0, 0.5, 0.274], ["Ge", 0.25, 0.75, 0.274], ["Ge", 0.5, 0.0, 0.274], ["Ge", 0.75, 0.25, 0.274], ["Ge", 0.5, 0.5, 0.274], ["Ge", 0.75, 0.75, 0.274], ["Ge", 0.125, 0.375, 0.2284], ["Ge", 0.375, 0.125, 0.2284], ["Ge", 0.125, 0.875, 0.2284], ["Ge", 0.375, 0.625, 0.2284], ["Ge", 0.625, 0.375, 0.2284], ["Ge", 0.875, 0.125, 0.2284], ["Ge", 0.625, 0.875, 0.2284], ["Ge", 0.875, 0.625, 0.2284], ["Ge", 0.0, 0.25, 0.1827], ["Ge", 0.25, 0.0, 0.1827], ["Ge", 0.0, 0.75, 0.1827], ["Ge", 0.25, 0.5, 0.1827], ["Ge", 0.5, 0.25, 0.1827], ["Ge", 0.75, 0.0, 0.1827], ["Ge", 0.5, 0.75, 0.1827], ["Ge", 0.75, 0.5, 0.1827], ["Ge", 0.125, 0.125, 0.137], ["Ge", 0.375, 0.375, 0.137], ["Ge", 0.125, 0.625, 0.137], ["Ge", 0.375, 0.875, 0.137], ["Ge", 0.625, 0.125, 0.137], ["Ge", 0.875, 0.375, 0.137], ["Ge", 0.625, 0.625, 0.137], ["Ge", 0.875, 0.875, 0.137], ["Ge", 0.9995, 0.9976, 0.0878], ["Ge", 0.2542, 0.2484, 0.0954], ["Ge", 0.9924, 0.5053, 0.0914], ["Ge", 0.2521, 0.751, 0.09], ["Ge", 0.5035, 0.9972, 0.0926], ["Ge", 0.751, 0.2517, 0.0884], ["Ge", 0.4923, 0.5044, 0.0893], ["Ge", 0.751, 0.7499, 0.0904], ["Ge", 0.1291, 0.3759, 0.0546], ["Ge", 0.3795, 0.1266, 0.0508], ["Ge", 0.13, 0.8696, 0.0411], ["Ge", 0.3707, 0.632, 0.0399], ["Ge", 0.6184, 0.38, 0.0435], ["Ge", 0.8758, 0.1263, 0.0396], ["Ge", 0.6275, 0.8757, 0.0457], ["Ge", 0.8706, 0.6305, 0.04], ["Ge", 0.04, 0.2386, 0.0059], ["Ge", 0.2519, 0.0189, 0.0023], ["Ge", 0.0284, 0.7212, 0.9937], ["Ge", 0.2203, 0.5071, 0.0033], ["Ge", 0.5093, 0.2321, 0.0011], ["Ge", 0.7325, 0.0086, 0.9962], ["Ge", 0.5145, 0.753, 0.9955], ["Ge", 0.7097, 0.5317, 0.9979], ["O", 0.8646, 0.8295, 0.6709], ["Y", 0.9682, 0.1112, 0.5782], ["O", 0.6776, 0.4251, 0.8557], ["O", 0.8195, 0.0935, 0.6301], ["O", 0.9448, 0.3969, 0.6965], ["O", 0.348, 0.7608, 0.7224], ["O", 0.9911, 0.4508, 0.8675], ["Ti", 0.005, 0.8555, 0.7932], ["O", 0.6017, 0.7175, 0.7437], ["Ti", 0.8519, 0.7085, 0.6322], ["O", 0.6854, 0.187, 0.5629], ["O", 0.946, 0.824, 0.8468], ["O", 0.4477, 0.9702, 0.5012], ["O", 0.3869, 0.3479, 0.4768], ["O", 0.1459, 0.1316, 0.9887], ["Y", 0.9281, 0.4214, 0.928], ["O", 0.0244, 0.7716, 0.9401], ["O", 0.5962, 0.1513, 0.4752], ["O", 0.5068, 0.4862, 0.9126], ["O", 0.308, 0.5468, 0.7408], ["Y", 0.0194, 0.2794, 0.8379], ["O", 0.4867, 0.5807, 0.789], ["O", 0.6324, 0.1765, 0.8946], ["Ti", 0.4293, 0.2161, 0.6383], ["O", 0.2354, 0.6078, 0.6581], ["O", 0.3119, 0.096, 0.6507], ["Y", 0.4176, 0.7744, 0.8817], ["O", 0.1488, 0.357, 0.7849], ["O", 0.7546, 0.954, 0.9445], ["O", 0.8867, 0.8532, 0.4757], ["O", 0.6874, 0.8273, 0.808], ["O", 0.8654, 0.1607, 0.7141], ["O", 0.4449, 0.2814, 0.6929], ["O", 0.3917, 0.1285, 0.8767], ["O", 0.9279, 0.5017, 0.5091], ["Ti", 0.1542, 0.1944, 0.7516], ["O", 0.2885, 0.1247, 0.773], ["Y", 0.9277, 0.7006, 0.535], ["Ti", 0.7784, 0.1667, 0.8737], ["O", 0.9491, 0.7194, 0.7713], ["Ti", 0.6647, 0.5457, 0.8942], ["O", 0.0929, 0.6314, 0.482], ["O", 0.2651, 0.963, 0.5574], ["O", 0.7001, 0.9663, 0.721], ["Y", 0.546, 0.2987, 0.5387], ["Ti", 0.8322, 0.3907, 0.5395], ["O", 0.8101, 0.0256, 0.8493], ["O", 0.6068, 0.108, 0.9867], ["Y", 0.1413, 0.8128, 0.6089], ["O", 0.289, 0.3099, 0.6317], ["Y", 0.4969, 0.302, 0.8734], ["O", 0.28, 0.4326, 0.9594], ["Ti", 0.5707, 0.9429, 0.8186], ["O", 0.5647, 0.0984, 0.6466], ["Y", 0.2455, 0.2251, 0.9257], ["O", 0.4071, 0.1833, 0.5673], ["Ti", 0.0419, 0.4305, 0.7413], ["O", 0.3066, 0.3797, 0.8792], ["O", 0.1466, 0.1645, 0.8705], ["O", 0.2398, 0.8649, 0.8797], ["Y", 0.9357, 0.6113, 0.8333], ["O", 0.6206, 0.6464, 0.9752], ["O", 0.3145, 0.7554, 0.5056], ["O", 0.7438, 0.4685, 0.9469], ["O", 0.027, 0.1555, 0.7822], ["O", 0.5339, 0.4926, 0.5079], ["O", 0.2773, 0.6685, 0.9279], ["Ti", 0.2687, 0.1235, 0.5507], ["O", 0.6054, 0.0886, 0.7963], ["Y", 0.6282, 0.6299, 0.5446], ["Ti", 0.2025, 0.6779, 0.7061], ["O", 0.4937, 0.5388, 0.6894], ["O", 0.5469, 0.8344, 0.6599], ["O", 0.1564, 0.1705, 0.5874], ["Y", 0.2547, 0.0287, 0.8394], ["O", 0.5822, 0.9222, 0.8767], ["O", 0.9932, 0.6825, 0.604], ["Ti", 0.457, 0.6389, 0.7328], ["O", 0.4466, 0.2429, 0.9496], ["O", 0.3357, 0.7873, 0.5994], ["Y", 0.7777, 0.8506, 0.8826], ["O", 0.8129, 0.2478, 0.8216], ["Ti", 0.4827, 0.753, 0.6149], ["O", 0.747, 0.5744, 0.7955], ["Ti", 0.1828, 0.1936, 0.6507], ["O", 0.774, 0.6069, 0.6659], ["Y", 0.2721, 0.947, 0.7274], ["O", 0.0903, 0.8039, 0.535], ["O", 0.7441, 0.3223, 0.4961], ["O", 0.3558, 0.5991, 0.858], ["Y", 0.4874, 0.2068, 0.7576], ["O", 0.1464, 0.8238, 0.6872], ["O", 0.3166, 0.0315, 0.9517], ["Ti", 0.3471, 0.5149, 0.9087], ["O", 0.4587, 0.0157, 0.7238], ["Ti", 0.3834, 0.8642, 0.5397], ["O", 0.4221, 0.8929, 0.817], ["O", 0.4805, 0.8319, 0.9487], ["O", 0.8036, 0.6364, 0.8878], ["Ti", 0.5723, 0.9738, 0.6877], ["O", 0.9105, 0.9383, 0.7555], ["O", 0.776, 0.7264, 0.5811], ["O", 0.1373, 0.0838, 0.7055], ["Ti", 0.6901, 0.18, 0.6187], ["O", 0.746, 0.3133, 0.6497], ["O", 0.5313, 0.6044, 0.6066], ["Y", 0.96, 0.0001, 0.6799], ["O", 0.1137, 0.6545, 0.8563], ["O", 0.9202, 0.4307, 0.7835], ["O", 0.1684, 0.3116, 0.705], ["Ti", 0.7569, 0.3964, 0.7975], ["Ti", 0.1515, 0.7424, 0.9], ["O", 0.919, 0.2994, 0.5697], ["O", 0.7216, 0.4691, 0.5715], ["O", 0.6706, 0.327, 0.7599], ["Ti", 0.8882, 0.2655, 0.6729], ["Y", 0.788, 0.782, 0.7326], ["O", 0.225, 0.1748, 0.4972], ["O", 0.0596, 0.3159, 0.9575], ["O", 0.8915, 0.2448, 0.9015], ["O", 0.44, 0.3287, 0.8064], ["O", 0.7477, 0.6827, 0.4949], ["Y", 0.6401, 0.4777, 0.6448], ["O", 0.034, 0.9621, 0.6171], ["O", 0.9806, 0.0549, 0.512], ["O", 0.0868, 0.5748, 0.731], ["O", 0.0143, 0.1928, 0.6472], ["Y", 0.5046, 0.0423, 0.9266], ["Y", 0.3196, 0.4396, 0.6818], ["O", 0.5308, 0.8034, 0.5611], ["O", 0.1585, 0.907, 0.786], ["O", 0.085, 0.5738, 0.9832], ["Y", 0.3152, 0.4704, 0.8078], ["Ti", 0.6196, 0.6642, 0.8026], ["O", 0.5894, 0.6722, 0.8641], ["Y", 0.8013, 0.0905, 0.7744], ["O", 0.54, 0.3202, 0.6116]]}, "definitions": "The barrier for holes is the channel's valence edge less the insulator's, and that for electrons is the insulator's conduction edge less the channel's. By our own rule, the glass's valence edge passes over one filled level for every 20 anions, which in oxides usually puts it 0.2 to 0.7 eV under the highest, and with nitrogen can put it further. Its conduction edge passes over up to as many empty levels that are spread over fewer than ten atoms.", "run_times": ["r²SCAN and HSE06 on the channel's crystal in our DFT code (8 atoms): 44 s on 16 vCPUs (Intel Xeon).", "melt, quench and vibrations of the glass with PET-MAD, 6 runs (99 atoms): 2,020 to 2,360 s each on 4 vCPUs (AMD EPYC).", "r²SCAN relaxation of the glass in our DFT code, 6 runs (99 atoms): 101 to 805 s each on 16 vCPUs (AMD EPYC, Intel Xeon).", "levels of the glass in our DFT code, once with HSE06 and twice with dielectric-dependent PBE0, 6 runs (99 atoms): 215 to 1,195 s each on 16 vCPUs (AMD EPYC, Intel Xeon).", "melt and quench of the insulator on the channel with PET-MAD, 10 runs (225 atoms): 624 to 1,137 s each on 16 vCPUs (AMD EPYC, Intel Xeon).", "r²SCAN relaxation of the stack in our DFT code, 10 runs (225 atoms): 252 to 705 s each on 16 vCPUs (AMD EPYC, Intel Xeon)."]}